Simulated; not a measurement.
{"formula": "Y2Ir3ZnSi4", "space_group": "P-4m2", "property": "optical response and colour of a metal", "method": {"name": "r²SCAN", "program": "dft", "known_error": "In our tests on 21 metals, its reflectance near 633 nm missed the measured one by 4 percentage points in the median, but by 19 to 28 in copper, TiN and AuAl₂, and in an earlier test by 38 in VN."}, "notes": ["The spectrum is that of independent particles, without local fields or spin–orbit coupling. The free electrons' damping isn't calculated, but taken as 0.1 eV. The transitions between bands are smeared by 0.1 eV, and their lifetimes, which would smooth peaks and dips, are left out.", "A reflectance is a flat surface's at normal incidence, and the colour is that of its mirror reflection in daylight. They and ε are means over polarisations. The film is free-standing and has that mean ε, and the sunlight is AM1.5G. The sphere is far smaller than the wavelength, and a value for a range is a mean over photon energy.", "The lowest plasmon is taken as the first energy at which ε₁ rises through zero with an ε₂ under 2, or under 5 if that zero is sharp. The strongest peak of energy loss can lie far higher. Over 8 eV ε₁ often grazes zero, so the plasmon can be many eV wide, and another zero could have counted. Its energy hasn't been tested against measurement."], "structure": {"cell": {"a": 4.089, "c": 10.019}, "sites": [["Y", "2g", 0, 0.5, 0.2548], ["Ir", "1a", 0, 0, 0], ["Ir", "2g", 0, 0.5, 0.6255], ["Zn", "1b", 0.5, 0.5, 0], ["Si", "1c", 0.5, 0.5, 0.5], ["Si", "1d", 0, 0, 0.5], ["Si", "2g", 0, 0.5, 0.8604]], "relaxed_in": "r²SCAN", "starting_structure": "a calculated one from the Alexandria database"}, "values": {"unscreened_plasma_energy_of_free_electrons_eV": 4.31, "least_unscreened_plasma_energy_over_polarisations_eV": 2.73, "polarisation_of_plasmon_and_onset": "across c", "lowest_plasmon_eV": 18.59, "interband_onset_eV": null, "reflectance_percent": {"450 nm": 39, "550 nm": 50, "633 nm": 58, "650 nm": 59}, "permittivity_at_633_nm": {"ε1": -6.4, "ε2": 14}, "interband_ε2": {"0.5 eV": 79, "0.75 eV": 55, "1 eV": 34, "1.25 eV": 26, "1.5 eV": 22, "2 eV": 13, "3 eV": 8.3, "5 eV": 8.3}, "plasmonic_quality_−ε1/ε2_at_633_nm": 0.45, "colour_CIELAB": {"L*": 76, "a*": 2, "b*": 12, "C*": 13}, "sunlight_absorbed_by_an_opaque_piece_percent": 40, "daylight_through_a_10_nm_film_percent": 36, "width_of_hyperbolic_range_eV": 0.0, "absorption_of_a_small_sphere_in_water_um2_per_um3": {"400 to 700 nm": 23, "700 to 1350 nm": 5.5}, "mean_interband_ε2_from_800_to_2500_nm": 40}, "ground_state": {"method": "r²SCAN", "program": "dft", "energy_above_hull_meV_per_atom": 64, "magnetic_order": "none"}, "notes_on_the_results": {"notes": ["The free electrons' plasma energy is 4.31 eV (4.9 across c and 2.7 along c). The plasmon is given for light polarised across c, where the crystal conducts best. That polarisation's ε₁ first rises through zero at 2.65 eV, but with an ε₂ of 8.7 that is too damped to count as a plasmon. The lowest zero that is sharp, or has little loss, is the plasmon at 18.59 eV.", "Up to 8 eV, the mean ε₂ of the transitions between bands has a local peak of 10 at 4.3 eV. For light polarised across c, the ε₂ of the transitions between bands is already over 1 at 0.3 eV, the lowest energy that is looked at, so no onset is given. A clear window, in which it stays under 1 just above the plasmon, is looked for only where the plasmon lies under 5 eV.", "At 633 nm, depending on the polarisation, it reflects 56% across c and 63% along c, a contrast of 7 points.", "Between 0.5 and 5 eV, a small sphere of it in water absorbs with its most prominent peak at 3.60 eV, where its cross-section for each volume is 32 μm² per μm³ and ε is 1.9 + 7.4i for the polarisation that absorbs most. By 5 eV that cross-section has risen further, to 47. The sphere's plasmon needs ε₁ near −3.5 and a small ε₂.", "From 5.74 eV to 6.52 eV, ε₁ is negative for one polarisation and positive for another, and that is the widest of several such stretches. But to count as hyperbolic it has to be larger in size than ε₂ in both, and no such range is 0.05 eV wide. Within that stretch it comes nearest at 6.12 eV, where ε is 1.1 + 7.2i across c and −1.1 + 7.3i along c."]}, "run_times": {"this_property": ["r²SCAN single point with independent-particle optics (10 atoms, 384 k-points, 192-point k-mesh for the optics, 130 bands, k·p interpolation between the k-points): 95 s on 4 vCPUs (AMD EPYC)."]}}